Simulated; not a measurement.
{"formula": "MgZnSi2O6", "space_group": "C2/c", "property": "Bader charges", "method": {"name": "r²SCAN, with Bader's analysis of the density", "program": "our DFT code", "known_error": "In our tests on over 100 crystals, our DFT code's and VASP's mean charges of an element differed by 0.01 e in the median, and by about 0.3 e at most, in perchlorates, where our DFT code's match a calculation with all the electrons."}, "notes": ["Sites are numbered by element in the order of the structure's list, and are given only where an element's atoms differ by 0.05 e or more.", "A Bader charge is not an oxidation state: in a salt it's usually smaller, and in an alloy it also counts how the atoms share the space.", "Our own script averages the atoms' charges, and gives any maximum of the density on a bond between two like atoms of a non-metal or metalloid to those atoms.", "The remaining notes are on the crystal's structure and ground state.", "The gap in r²SCAN is typically 20 to 30% too narrow, by our tests."], "structure": {"cell": {"a": 9.684, "b": 9.083, "c": 5.282, "beta": 110.6}, "sites": [["Mg", "4e", 0, 0.1005, 0.25], ["Zn", "4e", 0, 0.7614, 0.25], ["Si", "8f", 0.1971, 0.4144, 0.2306], ["O", "8f", 0.12, 0.2574, 0.1273], ["O", "8f", 0.1232, 0.0832, 0.65], ["O", "8f", 0.1425, 0.4733, 0.472]], "relaxed_in": "r²SCAN", "starting_structure": "a calculated one from the Alexandria database"}, "values": {"mean_charges_e": {"Mg": 1.77, "Zn": 1.36, "Si": 3.33, "O": -1.63}, "charges_of_unlike_sites_e": {"O1": -1.57, "O2": -1.64, "O3": -1.69}, "mean_basin_volumes_Å3": {"Mg": 4.7, "Zn": 10.5, "Si": 2.8, "O": 14.7}}, "ground_state": {"method": "r²SCAN", "program": "our DFT code", "energy_above_hull_meV_per_atom": 5, "magnetic_order": "none"}, "run_times": {"this_property": ["Our DFT code, r²SCAN single point with Bader charges (20 atoms, 175 k-points): 10 s on 16 vCPUs (AMD EPYC)."]}}